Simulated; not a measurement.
{"molecule": "TaF3(OH)", "what": "How trifluoro(hydroxo)tantalum ionises, takes up an electron and breaks into ions, in the gas", "formula": "HF3OTa", "ligands": {"OH": "hydroxo"}, "about": "Each species is calculated as one molecule in vacuum, in its lowest form found. Molecules are chosen to fill series, and some have never been made.", "series": ["The ions of MF3(OH), in the gas", "The ions of TaF3X, in the gas", "The ions of TaFₙ(OH), in the gas", "The ions of TaF₄₋ₙ(OH)ₙ, in the gas", "Ions by the loss of F from MF3(OH), in the gas", "Ions by the loss of F from TaF3X, in the gas", "Ions by the loss of F from TaFₙ(OH), in the gas", "Ions by the loss of OH from MF3(OH), in the gas", "Ions by the loss of X from TaF3X, in the gas", "Ions by the loss of OH from TaFₙ(OH), in the gas"], "method": {"program": "PySCF 2.15.1, with density fitting. Our own code converges most of its orbitals, by direct minimisation, moves the atoms, and does some of its sums in a faster order.", "structures": "Relaxed in ωB97X-D3(BJ) and def2-TZVP (def2-SVP on C and H past 12 atoms), with core potentials beyond Kr, and with diffuse s and p functions for an anion. Differences of its forces gave the harmonic vibrations. Hirshfeld's charges and spins rest on spherical, spin-restricted Hartree–Fock atoms in their ground configurations, with fractional fillings.", "search": "A neutral's shapes, conformers and spins were searched with the learned potential OrbMol-v2, and then with DFT. Each ion was relaxed in its likely spins, first in def2-SVP, from the neutral's structure, from forms that the potential proposed and, with up to 8 atoms, from stretched and bent ones. It's the lowest form that any start reached, even if its bonds changed. Other isomers weren't searched for, and may lie lower.", "energies": "Differences of single points on those structures, with all electrons and scalar relativity (X2C), in x2c-TZVPPall with diffuse s, p and d functions (on H, x2c-TZVPall with a diffuse s). Each electronic state is the lowest found in ωB97X-D3(BJ), and the other methods start from it. Open shells are unrestricted, and so is a singlet where that was found to lower it. The main method is ωB97M-V, whose VV10 term is added after convergence, and B2GP-PLYP is a double hybrid. Each species has the spin that is lowest in ωB97M-V, unless all three other functionals put another lower. PBE0, and r²SCAN more so, tend to spread a hole or an extra electron too widely, which makes such ions too stable. An anion counts only if it holds its electron, in ωB97M-V and at its own structure, since the energy of one that doesn't depends on the basis.", "CCSD(T)": "On BHandHLYP's determinant of the same state, in x2c-QZVPPall with diffuse s to f functions (on H, x2c-TZVPPall with diffuse s and p). The empty orbitals are cut to the natural ones with fillings over about 10⁻⁴, and MP2 adds the rest. The valence is correlated, with the outer core of groups 1 to 12 and the filled d shell of groups 13 and 14. It isn't extrapolated to a complete basis.", "shared_terms": "Every method's value includes the same spin–orbit shift, from two-component X2C with Boettger's screening, in a split-valence basis, with 30% exact and 70% non-collinear Slater exchange, whose spin part is scaled where a transition metal's spin would otherwise change. In tests that scaling itself lowered a state by up to 0.14 eV (2% of an ionisation energy), and which states had it isn't recorded. The shift can also miss much of a degenerate level's lowering, which matters most in small radicals of heavy metals. Adiabatic values and thresholds are for 0 K, with the same unscaled zero-point energies. Vertical ones have none. An affinity is positive where the anion lies below the neutral.", "neutrals_whose_search_was_refined_in_PBE0-D3(BJ)_in_dft": ["TaF3(OH)", "TaF3", "OH"]}, "checks_against_measurements": ["On 24 measured vertical ionisation energies of transition metals' compounds (d⁰ and d¹⁰ halides and oxides, metallocenes and two carbonyls), ωB97M-V is off by a mean of 0.22 eV (2.3%), which passes the limit of 5% that was set beforehand, as do its trends. It had no case like this one, so this counts as unchecked.", "On 23 measured adiabatic ionisation energies of transition metals' compounds (small oxides, carbonyls, Cp compounds and three monofluorides), ωB97M-V is off by a mean of 0.22 eV (2.9%), which passes the limit of 5% that was set beforehand, as do its trends. It had no case like this one, so this counts as unchecked.", "On 36 measured adiabatic electron affinities of transition metals' compounds (mostly oxides and carbonyls, with only two halides), ωB97M-V is off by a mean of 0.20 eV (9.8%), which passes the limit of 12% that was set beforehand, as do its trends. It had no case like this one, so this counts as unchecked.", "On 14 measured vertical detachment energies (two thirds of them of metal halides' closed-shell anions), ωB97M-V is off by a mean of 0.13 eV (2.7%), but that is too few to judge. It gave no value for 1 more. Its mean signed error is -2.0%, and its largest is 0.22 eV. Its differences between related molecules are 17% off, and 5 of the 5 that are clearly not zero have the right sign. The other methods' mean errors are PBE0-D3(BJ) 11.1% on 14, r²SCAN-D4 15.0% on 14, B2GP-PLYP-D3(BJ) 5.4% on 14, CCSD(T) 1.2% on 14.", "On 16 measured thresholds of dissociative ionisation (of halomethanes, three hydrides and three carbonyls), ωB97M-V is off by a mean of 0.25 eV (2.1%), which passes the limit of 3% that was set beforehand, as do its trends. It had no case like this one, so this counts as unchecked.", "Vertical affinities and the other thresholds have no check of their own."], "check_of_the_search": "120 of these molecules, of up to 25 atoms, were drawn at random and calculated again from other starts, with twice the search. Of 63 main-group ones, 59 kept their ionisation energies and adiabatic affinity within 0.05 eV (about 0.5% of an ionisation energy), and in 1 a value changed by over 0.2 eV or only one search found the ion. Of 57 with a transition metal, 54 kept their ionisation energies and adiabatic affinity within 0.05 eV (about 0.5% of an ionisation energy), and in none a value changed by over 0.2 eV or only one search found the ion.", "check_in_a_second_code": "Psi4 1.11 repeated ωB97M-V's single points for 56 small molecules drawn at random, from its own first guess and with no search for the electronic state. Of 99 adiabatic ionisation energies and affinities, 88 agree within 0.02 eV (about 0.2% of an ionisation energy, or 1% of an affinity), and 9 differ by over 0.1 eV. In 8 of those Psi4's total energies are the higher, as they would be if it stopped in a higher state. The median difference is 0.3 meV. ", "ionisation": {"vertical_ionisation_energy": {"eV": {"ωB97M-V": 8.5, "PBE0-D3(BJ)": 8.49, "r²SCAN-D4": 8.39, "B2GP-PLYP-D3(BJ)": 8.39, "CCSD(T)": 8.41}, "agreement": "They agree on its sign, and span 0.11 eV (1% of ωB97M-V's).", "of_which_eV": {"spin–orbit": 0.02}}, "adiabatic_ionisation_energy": {"eV": {"ωB97M-V": 7.0, "PBE0-D3(BJ)": 6.96, "r²SCAN-D4": 6.92, "B2GP-PLYP-D3(BJ)": 6.93, "CCSD(T)": 6.98}, "agreement": "They agree on its sign, and span 0.08 eV (1% of ωB97M-V's).", "of_which_eV": {"zero-point": 0.02, "spin–orbit": -0.04}}, "the_ion's_relaxation_from_the_neutral's_structure_in_ωB97M-V_eV": -1.46, "the_orbital_that_is_emptied_in_ωB97M-V": {"percent_on": {"Ta 5d": 61, "Ta 6s": 22, "F 2p": 9, "beyond the free atoms' filled and partly filled shells": 5}, "rms_radius_Å": 1.4, "without_that_electron_it_is_a": "singlet"}}, "attachment": {"vertical_electron_affinity": {"eV": {"ωB97M-V": 0.78, "PBE0-D3(BJ)": 0.71, "r²SCAN-D4": 0.62, "B2GP-PLYP-D3(BJ)": 0.8, "CCSD(T)": 0.87}, "agreement": "They agree on its sign, and span 0.25 eV (32% of ωB97M-V's).", "of_which_eV": {"spin–orbit": 0.01}}, "adiabatic_electron_affinity": {"eV": {"ωB97M-V": 1.56, "PBE0-D3(BJ)": 1.34, "r²SCAN-D4": 1.27, "B2GP-PLYP-D3(BJ)": 1.52, "CCSD(T)": 1.66}, "agreement": "They agree on its sign, and span 0.39 eV (25% of ωB97M-V's).", "of_which_eV": {"zero-point": 0.02, "spin–orbit": -0.03}}, "anion's_vertical_detachment_energy": {"eV": {"ωB97M-V": 2.25, "PBE0-D3(BJ)": 2.07, "r²SCAN-D4": 1.95, "B2GP-PLYP-D3(BJ)": 2.17, "CCSD(T)": 2.26}, "agreement": "They agree on its sign, and span 0.31 eV (14% of ωB97M-V's).", "of_which_eV": {"spin–orbit": 0.03}}, "the_ion's_relaxation_from_the_neutral's_structure_in_ωB97M-V_eV": -0.8, "the_extra_electron's_orbital_in_the_relaxed_anion_in_ωB97M-V": {"percent_on": {"Ta 5d": 59, "Ta 6s": 39}, "rms_radius_Å": 1.7, "without_that_electron_it_is_a": "doublet"}}, "breaking": {"a_threshold_is": "The least energy that an electron has to bring, for two parts at rest in their lowest forms. An ion can appear later than that, since no barrier or rate of breaking is calculated, and attachment happens only at the molecule's resonances, which aren't calculated either. A negative threshold means that the step gives out energy. To break a bond into neutrals or an ion pair, an electron usually has to excite the molecule first, which can take several eV more than the energy given. Only the breaks that are listed were calculated, and another, such as one within a ligand or the loss of H2 or HX, may need less.", "breaks": [{"parts": [{"species": "TaF2(OH)", "name": "difluoro(hydroxo)tantalum", "spins": {"TaF2(OH)": "singlet", "TaF2(OH)⁺": "doublet", "TaF2(OH)⁻": "doublet"}, "in_ωB97M-V_eV": {"adiabatic ionisation energy": 7.58, "adiabatic electron affinity": 0.42}}, {"species": "F", "name": "fluorine atom", "spins": {"F": "doublet", "F⁺": "triplet", "F⁻": "singlet"}, "in_ωB97M-V_eV": {"adiabatic ionisation energy": 17.43, "adiabatic electron affinity": 3.34}}], "thresholds": [{"bond dissociation energy at 0 K": "TaF3(OH) → TaF2(OH) + F", "eV": {"ωB97M-V": 5.66, "PBE0-D3(BJ)": 5.75, "r²SCAN-D4": 6.04, "B2GP-PLYP-D3(BJ)": 5.71, "CCSD(T)": 5.64}, "agreement": "They agree on its sign, and span 0.40 eV (7% of ωB97M-V's).", "of_which_eV": {"zero-point": -0.08, "spin–orbit": -0.03}}, {"dissociative ionisation": "e⁻ + TaF3(OH) → TaF2(OH)⁺ + F + 2 e⁻", "eV": {"ωB97M-V": 13.24, "PBE0-D3(BJ)": 13.14, "r²SCAN-D4": 13.31, "B2GP-PLYP-D3(BJ)": 13.19, "CCSD(T)": 13.21}, "agreement": "They agree on its sign, and span 0.17 eV (1% of ωB97M-V's).", "of_which_eV": {"zero-point": -0.05, "spin–orbit": 0.0}, "dissociation_energy_of_TaF3(OH)⁺_into_these_in_ωB97M-V_eV": 6.24}, {"dissociative ionisation": "e⁻ + TaF3(OH) → TaF2(OH) + F⁺ + 2 e⁻", "eV": {"ωB97M-V": 23.09, "PBE0-D3(BJ)": 23.18, "r²SCAN-D4": 23.56, "B2GP-PLYP-D3(BJ)": 23.08, "CCSD(T)": 22.97}, "agreement": "They agree on its sign, and span 0.59 eV (3% of ωB97M-V's).", "of_which_eV": {"zero-point": -0.08, "spin–orbit": -0.03}, "dissociation_energy_of_TaF3(OH)⁺_into_these_in_ωB97M-V_eV": 16.09}, {"dissociative attachment": "e⁻ + TaF3(OH) → TaF2(OH)⁻ + F", "eV": {"ωB97M-V": 5.24, "PBE0-D3(BJ)": 5.22, "r²SCAN-D4": 5.47, "B2GP-PLYP-D3(BJ)": 5.23, "CCSD(T)": 5.1}, "agreement": "They agree on its sign, and span 0.37 eV (7% of ωB97M-V's).", "of_which_eV": {"zero-point": -0.09, "spin–orbit": 0.01}, "dissociation_energy_of_TaF3(OH)⁻_into_these_in_ωB97M-V_eV": 6.8}, {"dissociative attachment": "e⁻ + TaF3(OH) → TaF2(OH) + F⁻", "eV": {"ωB97M-V": 2.33, "PBE0-D3(BJ)": 2.53, "r²SCAN-D4": 2.75, "B2GP-PLYP-D3(BJ)": 2.36, "CCSD(T)": 2.3}, "agreement": "They agree on its sign, and span 0.45 eV (19% of ωB97M-V's).", "of_which_eV": {"zero-point": -0.08, "spin–orbit": -0.03}, "dissociation_energy_of_TaF3(OH)⁻_into_these_in_ωB97M-V_eV": 3.88}, {"ion pair": "e⁻ + TaF3(OH) → TaF2(OH)⁺ + F⁻ + e⁻", "eV": {"ωB97M-V": 9.9, "PBE0-D3(BJ)": 9.92, "r²SCAN-D4": 10.02, "B2GP-PLYP-D3(BJ)": 9.84, "CCSD(T)": 9.87}, "agreement": "They agree on its sign, and span 0.18 eV (2% of ωB97M-V's).", "of_which_eV": {"zero-point": -0.05, "spin–orbit": 0.0}}]}, {"parts": [{"species": "TaF3", "name": "tantalum trifluoride", "spins": {"TaF3": "singlet", "TaF3⁺": "doublet", "TaF3⁻": "doublet"}, "in_ωB97M-V_eV": {"adiabatic ionisation energy": 8.29, "adiabatic electron affinity": 0.69}}, {"species": "OH", "name": "hydroxyl radical", "spins": {"OH": "doublet", "OH⁺": "triplet", "OH⁻": "singlet"}, "in_ωB97M-V_eV": {"adiabatic ionisation energy": 12.98, "adiabatic electron affinity": 1.7}}], "thresholds": [{"bond dissociation energy at 0 K": "TaF3(OH) → TaF3 + OH", "eV": {"ωB97M-V": 4.65, "PBE0-D3(BJ)": 4.75, "r²SCAN-D4": 4.93, "B2GP-PLYP-D3(BJ)": 4.74, "CCSD(T)": 4.64}, "agreement": "They agree on its sign, and span 0.29 eV (6% of ωB97M-V's).", "of_which_eV": {"zero-point": -0.13, "spin–orbit": -0.03}}, {"dissociative ionisation": "e⁻ + TaF3(OH) → TaF3⁺ + OH + 2 e⁻", "eV": {"ωB97M-V": 12.94, "PBE0-D3(BJ)": 12.85, "r²SCAN-D4": 12.9, "B2GP-PLYP-D3(BJ)": 12.93, "CCSD(T)": 12.91}, "agreement": "They agree on its sign, and span 0.09 eV (1% of ωB97M-V's).", "of_which_eV": {"zero-point": -0.12, "spin–orbit": 0.01}, "dissociation_energy_of_TaF3(OH)⁺_into_these_in_ωB97M-V_eV": 5.94}, {"dissociative ionisation": "e⁻ + TaF3(OH) → TaF3 + OH⁺ + 2 e⁻", "eV": {"ωB97M-V": 17.63, "PBE0-D3(BJ)": 17.7, "r²SCAN-D4": 17.92, "B2GP-PLYP-D3(BJ)": 17.67, "CCSD(T)": 17.57}, "agreement": "They agree on its sign, and span 0.35 eV (2% of ωB97M-V's).", "of_which_eV": {"zero-point": -0.17, "spin–orbit": -0.03}, "dissociation_energy_of_TaF3(OH)⁺_into_these_in_ωB97M-V_eV": 10.63}, {"dissociative attachment": "e⁻ + TaF3(OH) → TaF3⁻ + OH", "eV": {"ωB97M-V": 3.96, "PBE0-D3(BJ)": 4.0, "r²SCAN-D4": 4.16, "B2GP-PLYP-D3(BJ)": 4.01, "CCSD(T)": 3.88}, "agreement": "They agree on its sign, and span 0.28 eV (7% of ωB97M-V's).", "of_which_eV": {"zero-point": -0.16, "spin–orbit": 0.01}, "dissociation_energy_of_TaF3(OH)⁻_into_these_in_ωB97M-V_eV": 5.52}, {"dissociative attachment": "e⁻ + TaF3(OH) → TaF3 + OH⁻", "eV": {"ωB97M-V": 2.95, "PBE0-D3(BJ)": 3.17, "r²SCAN-D4": 3.31, "B2GP-PLYP-D3(BJ)": 3.01, "CCSD(T)": 2.86}, "agreement": "They agree on its sign, and span 0.45 eV (15% of ωB97M-V's).", "of_which_eV": {"zero-point": -0.12, "spin–orbit": -0.03}, "dissociation_energy_of_TaF3(OH)⁻_into_these_in_ωB97M-V_eV": 4.5}, {"ion pair": "e⁻ + TaF3(OH) → TaF3⁺ + OH⁻ + e⁻", "eV": {"ωB97M-V": 11.23, "PBE0-D3(BJ)": 11.27, "r²SCAN-D4": 11.29, "B2GP-PLYP-D3(BJ)": 11.2, "CCSD(T)": 11.14}, "agreement": "They agree on its sign, and span 0.15 eV (1% of ωB97M-V's).", "of_which_eV": {"zero-point": -0.12, "spin–orbit": 0.01}}]}], "notes": ["In ωB97M-V the lowest dissociative ionisation here is e⁻ + TaF3(OH) → TaF3⁺ + OH + 2 e⁻, at 12.94 eV. It's the lowest in the other methods too.", "In ωB97M-V the lowest dissociative attachment here is e⁻ + TaF3(OH) → TaF2(OH) + F⁻, at 2.33 eV. It's the lowest in the other methods too."]}, "structures": [{"species": "TaF3(OH)", "spin": "doublet", "⟨S²⟩_in_ωB97M-V": 0.75, "in_ωB97X-D3(BJ)": {"parts": [{"part": "Ta", "count": 1, "Hirshfeld_charge_e": 0.84, "Hirshfeld_spin": 0.88}, {"part": "F", "count": 3, "distances_Å": {"Ta–F": 1.879}, "Hirshfeld_charge_e": -0.24, "Hirshfeld_spin": 0.03}, {"part": "OH", "count": 1, "distances_Å": {"Ta–O": 1.876}, "Hirshfeld_charge_e": -0.13, "Hirshfeld_spin": 0.03}], "angles_degrees": {"F–Ta–F": [94, 139], "F–Ta–O": [99, 141]}, "zero_point_energy_eV": 0.521, "harmonic_wavenumbers_cm⁻¹": "142 154 176 183 245 309 479 646 660 683 750 3976", "atoms_Å": "Ta 0.000 0.000 0.000; F -0.110 -1.171 -1.466; F -0.430 1.531 -1.005; F -1.022 0.516 1.490; O 1.434 -0.806 0.903; H 2.352 -0.748 1.160"}}, {"species": "TaF3(OH)⁺", "spin": "singlet", "starts_relaxed": {"by the learned potential": 28, "by DFT": 8}, "in_ωB97X-D3(BJ)": {"parts": [{"part": "Ta", "count": 1, "Hirshfeld_charge_e": 1.31}, {"part": "F", "count": 3, "distances_Å": {"Ta–F": 1.815}, "Hirshfeld_charge_e": -0.12}, {"part": "OH", "count": 1, "distances_Å": {"Ta–O": 1.797}, "Hirshfeld_charge_e": 0.05}], "angles_degrees": {"F–Ta–F": [110], "F–Ta–O": [109]}, "zero_point_energy_eV": 0.544, "harmonic_wavenumbers_cm⁻¹": "184 188 193 208 211 367 370 773 774 783 896 3836", "atoms_Å": "Ta 0.000 0.000 0.000; F -0.475 -1.262 -1.215; F 0.189 1.603 -0.831; F -1.279 0.122 1.282; O 1.561 -0.466 0.760; H 2.399 -0.723 1.165"}}, {"species": "TaF3(OH)⁻", "spin": "singlet", "spins_relaxed": ["singlet", "triplet"], "starts_relaxed": {"by the learned potential": 48, "by DFT": 11}, "in_ωB97X-D3(BJ)": {"parts": [{"part": "Ta", "count": 1, "Hirshfeld_charge_e": 0.21}, {"part": "F", "count": 1, "distances_Å": {"Ta–F": 1.914}, "Hirshfeld_charge_e": -0.3}, {"part": "F", "count": 2, "distances_Å": {"Ta–F": 1.932}, "Hirshfeld_charge_e": -0.32}, {"part": "OH", "count": 1, "distances_Å": {"Ta–O": 1.957}, "Hirshfeld_charge_e": -0.27}], "angles_degrees": {"F–Ta–F": [89, 92, 179], "F–Ta–O": [88, 91, 177]}, "zero_point_energy_eV": 0.499, "harmonic_wavenumbers_cm⁻¹": "88 121 172 180 261 377 529 557 575 604 647 3944", "atoms_Å": "Ta 0.000 0.000 0.000; F 0.287 -0.951 -1.636; F -1.522 0.940 -0.730; F -0.261 0.945 1.666; O 1.526 -0.900 0.832; H 1.747 -0.688 1.740"}}], "run_times": ["ωB97X-D3(BJ) relaxations of a neutral species, with its vibrations, and its single points in four functionals and with spin–orbit coupling, and its ions at that structure, its Hartree–Fock orbitals and its dipole in small fields, in PySCF, 5 runs (1 to 6 atoms): 14 to 907 s each on 4 vCPUs (AMD EPYC).", "CCSD(T) in a quadruple-zeta basis, in PySCF, 17 runs (4 to 6 atoms): 83 to 858 s each on 16 vCPUs (AMD EPYC, Intel Xeon).", "search over the ions' shapes, conformers and spins, with the learned potential OrbMol-v2, 3 runs (4 to 6 atoms): 24 to 31 s each on 4 vCPUs (AMD EPYC).", "ωB97X-D3(BJ) relaxations of a cation, with its vibrations, and its single points in four functionals and with spin–orbit coupling, in PySCF, 5 runs (1 to 6 atoms): 10 to 469 s each on 4 vCPUs (AMD EPYC).", "ωB97X-D3(BJ) relaxations of an anion, with its vibrations, and its single points in four functionals and with spin–orbit coupling, in PySCF, 5 runs (1 to 6 atoms): 13 to 1,131 s each on 4 vCPUs (AMD EPYC).", "search over shapes, conformers and spins, with the learned potential OrbMol-v2 (5 atoms): 15 s on 4 vCPUs (AMD EPYC).", "CCSD(T) in a quadruple-zeta basis, in PySCF, 6 runs (1 to 2 atoms): 7 to 8 s each on 4 vCPUs (AMD EPYC)."]}